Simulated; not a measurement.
{"formula": "CuFe2(P2O7)2", "space_group": "P2_1/c", "property": "effective masses", "method": {"name": "r²SCAN+U without spin–orbit coupling or phonons, as the bare bands' conductivity masses, averaged over each edge's carriers at 300 K", "program": "The DFT code and BoltzTraP2 26.3.1"}, "notes": ["A carrier's mass is the harmonic mean over directions.", "The distance to the next band is the least at one k-point, among the states within 0.1 eV of the edge.", "A density-of-states mass is that of one band with both spins which would hold as many carriers.", "The moments are held in their order, which a real crystal may have lost at 300 K. Another order, even of nearly the same energy, can halve or double a heavy mass.", "Values are capped at 50 mₑ. A heavier mass is only rough, and the interpolation's noise can make it far too light.", "These masses can depend strongly on the U, and with the same U two codes differed by a quarter in one of our tests. Real carriers in such a crystal may hop as small polarons, which are left out.", "Coordinates of k are in the reciprocal axes of the conventional cell.", "The remaining notes are on the crystal's structure and ground state.", "r²SCAN+U can choose the wrong magnetic order, or give one to a crystal that really has none."], "caution": "Some of these results are doubtful; see the notes after them.", "structure": {"cell": {"a": 6.61, "b": 5.182, "c": 16.807, "beta": 111.15}, "sites": [["Cu", "2a", 0, 0, 0], ["Fe", "4e", 0.2168, 0.2455, 0.8801], ["P", "4e", 0.1143, 0.2485, 0.6678], ["P", "4e", 0.4507, 0.2237, 0.5949], ["O", "4e", 0.018, 0.5274, 0.8827], ["O", "4e", 0.0382, 0.5061, 0.6185], ["O", "4e", 0.1267, 0.223, 0.2579], ["O", "4e", 0.2588, 0.1989, 0.013], ["O", "4e", 0.3576, 0.2183, 0.6707], ["O", "4e", 0.3698, 0.5815, 0.3808], ["O", "4e", 0.4787, 0.0495, 0.4128]], "relaxed_in": "r²SCAN+U (U = 2.5 eV on Fe)", "starting_structure": "a measured one from the Crystallography Open Database"}, "values": {"electron_mass_mₑ": 19, "electron_masses_by_direction_mₑ": {"at 2° from the normal to the ab plane": 8.4, "at 2° from a": 36, "along b": "over 50"}, "electron_density_of_states_mass_mₑ": 7.8, "effective_density_of_conduction_states_at_300_K_per_cm3": 5.5e+20, "conduction_bottom_at": "zone-boundary point k = (0.5, 0, 0)", "distance_to_the_next_conduction_band_of_its_spin_eV": 0.0, "distance_to_the_conduction_bottom_of_the_other_spin_eV": 0.49, "hole_mass_mₑ": 6.2, "hole_masses_by_direction_mₑ": {"at 9° from a": 4.8, "along b": 4.9, "at 9° from the normal to the ab plane": 15}, "hole_density_of_states_mass_mₑ": 2.9, "effective_density_of_valence_states_at_300_K_per_cm3": 1.2e+20, "valence_top_at": "Γ", "distance_to_the_next_valence_band_of_its_spin_eV": 0.0, "distance_to_the_valence_top_of_the_other_spin_eV": 0.36}, "ground_state": {"method": "r²SCAN+U", "program": "dft", "energy_above_hull_meV_per_atom": 0, "magnetic_order": "ferrimagnetic", "kind_of_order_is_decided_in_this_method": false}, "notes_on_the_results": {"notes": ["Electrons, whose edge lies at the zone-boundary point k = (0.5, 0, 0): 8.37 mₑ at 2° from the normal to the ab plane, 35.9 at 2° from a and 68 along b, with a harmonic mean of 18.5. Their density-of-states mass, that of one band with both spins which would hold as many carriers as all their valleys do, is 7.85 mₑ. At the edge's own wavevector, the next band of its spin lies 0.11 eV higher. Among the states within 0.1 eV of the edge, that vertical distance falls to zero. The other spin's edge lies about 0.49 eV higher.", "HSE06 puts the conduction bottom in the other spin, so the electrons' masses may differ from these.", "The gap of these bands, 1.92 eV, is well under HSE06's, 3.86, but HSE06 can overstate the gaps of such compounds, so either may be the nearer.", "The remaining notes are on the crystal's structure and ground state.", "The magnetic order is undecided, since the lowest states are too close to rank with confidence.", "The crystal has moments on Cu, which has no U, and in our tests on such compounds the gap in r²SCAN+U was typically a third of HSE06's."], "on_the_method": {"known_error": "We have no test on magnets or on bands as narrow as its electrons' and holes', whose masses depend strongly on the functional and the U, and whose real carriers often hop as small polarons."}}, "run_times": {"this_property": ["r²SCAN+U single point with band energies, 8 runs (42 atoms, 96 k-points, spin-polarised): from 45 s (bands at 1 k-point) to 2.6 min (bands at 160 k-points) on 16 vCPUs (AMD EPYC), summing to 15 min.", "BoltzTraP2, band interpolation and Boltzmann transport (42 atoms, 9 bands, 323 irreducible k-points): 4 s on 4 vCPUs (AMD EPYC).", "Together these used 4.1 vCPU-hours."]}}